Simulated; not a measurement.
{"formula": "VMoN2", "space_group": "P6_3/mmc", "property": "optical response and colour of a metal", "method": {"name": "r²SCAN", "program": "dft", "known_error": "In our tests on 21 metals, its reflectance near 633 nm missed the measured one by 4 percentage points in the median, but by 19 to 28 in copper, TiN and AuAl₂, and in an earlier test by 38 in VN."}, "notes": ["The spectrum is that of independent particles, without local fields or spin–orbit coupling. The free electrons' damping isn't calculated, but taken as 0.1 eV. The transitions between bands are smeared by 0.1 eV, and their lifetimes, which would smooth peaks and dips, are left out.", "A reflectance is a flat surface's at normal incidence, and the colour is that of its mirror reflection in daylight. They and ε are means over polarisations. The film is free-standing and has that mean ε, and the sunlight is AM1.5G. The sphere is far smaller than the wavelength, and a value for a range is a mean over photon energy.", "These are the figures of the magnetic order that is given, and can change much with that order. The plasma energy and colour can be far off if the moments are false. Its magnetic order, with its orbitals, has less symmetry than the structure, and so adds to any difference between polarisations. Domains, or warmth, would average that part out.", "The lowest plasmon is taken as the first energy at which ε₁ rises through zero with an ε₂ under 2, or under 5 if that zero is sharp. The strongest peak of energy loss can lie far higher. Over 8 eV ε₁ often grazes zero, so the plasmon can be many eV wide, and another zero could have counted. Its energy hasn't been tested against measurement.", "The remaining notes are on the crystal's structure and ground state.", "r²SCAN can give a metal moments that are too large, or that the real one lacks, and can choose the wrong order."], "caution": "The crystal's structure or ground state is in some doubt; see the notes after the results.", "structure": {"cell": {"a": 2.845, "c": 10.847}, "sites": [["V", "2a", 0, 0, 0], ["Mo", "2b", 0, 0, 0.25], ["N", "4f", "1/3", "2/3", 0.1238]], "relaxed_in": "r²SCAN", "starting_structure": "a guess, made by putting other elements into another crystal's structure, and relaxing or resizing it with learned potentials"}, "values": {"unscreened_plasma_energy_of_free_electrons_eV": 3.71, "polarisation_of_plasmon_and_onset": "across c", "lowest_plasmon_eV": 15.13, "interband_onset_eV": null, "reflectance_percent": {"450 nm": 41, "550 nm": 46, "633 nm": 47, "650 nm": 49}, "permittivity_at_633_nm": {"ε1": 1.5, "ε2": 16}, "interband_ε2": {"0.5 eV": 46, "0.75 eV": 36, "1 eV": 30, "1.25 eV": 27, "1.5 eV": 25, "2 eV": 15, "3 eV": 14, "5 eV": 10}, "colour_CIELAB": {"L*": 73, "a*": 0, "b*": 4, "C*": 4}, "sunlight_absorbed_by_an_opaque_piece_percent": 46, "daylight_through_a_10_nm_film_percent": 30, "width_of_hyperbolic_range_eV": null, "absorption_of_a_small_sphere_in_water_um2_per_um3": {"400 to 700 nm": 14, "700 to 1350 nm": 5.6}, "mean_interband_ε2_from_800_to_2500_nm": 32}, "ground_state": {"method": "r²SCAN", "program": "dft", "energy_above_hull_meV_per_atom": 38, "magnetic_order": "antiferromagnetic"}, "notes_on_the_results": {"notes": ["The free electrons' plasma energy is 3.71 eV (4.0 across c and 3.2 along c). The plasmon is given for light polarised across c, where the crystal conducts best. That polarisation's ε₁ first rises through zero at 1.29 eV, but with an ε₂ of 26 that is too damped to count as a plasmon. The lowest zero that is sharp, or has little loss, is the plasmon at 15.13 eV.", "Up to 8 eV, the mean ε₂ of the transitions between bands has a local peak of 13 at 7.6 eV. For light polarised across c, the ε₂ of the transitions between bands is already over 1 at 0.3 eV, the lowest energy that is looked at, so no onset is given. A clear window, in which it stays under 1 just above the plasmon, is looked for only where the plasmon lies under 5 eV.", "At 633 nm, by axis, ε is 1.0 + 14i across c and 2.6 + 19i along c. Depending on the polarisation, the reflectance runs from 39 to 51%, a contrast of 12 points.", "The absorption of a small sphere of it in water has no strong, clear peak between 0.5 and 5 eV, but rises to 40 μm² per μm³ by 5 eV. The sphere's plasmon needs ε₁ near −3.5 and a small ε₂.", "From 0.3 eV, the lowest energy that is looked at, to 1.91 eV, ε₁ is negative for one polarisation and positive for another, and that is the widest of several such stretches. But to count as hyperbolic it has to be larger in size than ε₂ in both, and no such range is 0.05 eV wide. Within that stretch it comes nearest at 0.38 eV, where ε is −58 + 73i across c and −34 + 66i along c.", "The order of its spins splits polarisations that the structure makes alike, so its contrast between polarisations and any hyperbolic range may owe something to that order, and aren't given as values.", "The remaining notes are on the crystal's structure and ground state.", "In its magnetic order, a distortion shifts atoms by up to 0.01 Å, which is averaged out in the structure that is given."]}, "run_times": {"this_property": ["r²SCAN single point with independent-particle optics (16 atoms, 900 k-points, 170 bands, k·p interpolation between the k-points, spin-polarised): 2.8 min on 16 vCPUs (AMD EPYC)."]}}